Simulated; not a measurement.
{"formula": "Y4PdTeSe2", "space_group": "P2/m", "property": "electric field gradients and quadrupole couplings", "method": {"name": "r²SCAN+rVV10", "program": "dft", "known_error": "In our tests on 74 crystals, 83 quadrupole couplings of various elements lay typically 10% from the measured ones, and within 25% four times in five, though small ones can be far off."}, "notes": ["The gradients are for atoms at rest. Vzz is the tensor's principal value of largest size. A site's number counts its element's sites in the structure's order.", "Spin–orbit coupling is left out, which can move the gradients at and beside Te. In our tests it moved some heavy elements' by next to nothing, and Bi's in Bi₂Se₃ by over half."], "caution": "Some of these results are doubtful; see the notes after them.", "values": {"sites": {"Y1": {"Vzz_1e21_V_per_m2": -2.37, "asymmetry": 0.39}, "Y2": {"Vzz_1e21_V_per_m2": -0.55, "asymmetry": 0.26}, "Pd": {"Vzz_1e21_V_per_m2": null}, "Te": {"Vzz_1e21_V_per_m2": 3.78, "asymmetry": 0.07}, "Se1": {"Vzz_1e21_V_per_m2": -2.33, "asymmetry": 0.65, "Vzz_axis": "along c"}, "Se2": {"Vzz_1e21_V_per_m2": 2.22, "asymmetry": 0.5, "Vzz_axis": "along a"}}}, "structure": {"cell": {"a": 7.234, "b": 4.064, "c": 7.26, "beta": 108.87}, "sites": [["Y", "2m", 0.2322, 0, 0.7365], ["Y", "2n", 0.2284, 0.5, 0.2413], ["Pd", "1a", 0, 0, 0], ["Te", "1e", 0.5, 0.5, 0], ["Se", "1f", 0, 0.5, 0.5], ["Se", "1g", 0.5, 0, 0.5]], "relaxed_in": "r²SCAN+rVV10", "starting_structure": "a calculated one from the Alexandria database"}, "ground_state": {"method": "r²SCAN+rVV10", "program": "dft", "energy_above_hull_meV_per_atom": 74, "magnetic_order": "none"}, "notes_on_the_results": {"notes": ["In 10²¹ V/m², Vzz comes out as −9.83 (asymmetry 0.35) at Pd. That isn't given as a value, since it's what is left of large parts that cancel, on which our codes have disagreed.", "By Löwdin's projections, Se1's p orbital along the axis of Vzz holds 1.55 electrons, and the two across it 1.55 each on average; Se2's p orbital along the axis of Vzz holds 1.56 electrons, and the two across it 1.59 each on average. These counts move charge from anions to cations, so they compare only between sites with like neighbours, and to about 0.03 electron. In our tests an imbalance of under 0.2 electron followed the gradient poorly.", "At Y1, Y2 and Te, a coarser mesh of k-points may change the gradient by up to a quarter, or by 0.04 × 10²¹ V/m² where it is small."]}, "run_times": {"this_property": ["r²SCAN+rVV10 single point with electric field gradients, 2 runs (8 atoms): 21 s (972 k-points) and 43 s (1,920 k-points) on 16 vCPUs (AMD EPYC).", "r²SCAN+rVV10 single point (8 atoms, 420 k-points): 17 s on 16 vCPUs (AMD EPYC).", "Together these used 22 vCPU-minutes."]}}